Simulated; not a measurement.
{"formula": "Sr2BiFeO6", "space_group": "Fm-3m", "property": "altermagnetism and spin splitting", "method": {"name": "r²SCAN+U (U = 2.5 eV on Fe)", "program": "dft", "known_error": "Its classing of a given order agreed with a second analysis for all 137 antiferromagnets in our tests, so it is as sure as the calculated order and structure."}, "notes": ["These values belong to the calculated collinear order, which may well not be the real one, and another order would have others.", "The values leave out spin–orbit coupling.", "The remaining notes are on the crystal's structure and ground state.", "In our tests on oxides, the gap in r²SCAN with a U missed measured ones by 0.5 eV on average, and was about as often too wide as too narrow.", "r²SCAN+U can choose the wrong magnetic order, or give one to a crystal that really has none."], "caution": "The crystal's structure or ground state is in some doubt; see the notes after the results.", "values": {"is_altermagnet": false, "largest_spin_moment_within_a_sphere_μB": 3.91}, "structure": {"cell": {"a": 8.11}, "sites": [["Sr", "8c", 0.25, 0.25, 0.25], ["Bi", "4a", 0, 0, 0], ["Fe", "4b", 0.5, 0.5, 0.5], ["O", "24e", 0.2556, 0, 0]], "relaxed_in": "r²SCAN+U (U = 2.5 eV on Fe)", "starting_structure": "a calculated one from the Materials Project"}, "ground_state": {"method": "r²SCAN+U", "program": "dft", "energy_above_hull_meV_per_atom": 32, "magnetic_order": "antiferromagnetic"}, "notes_on_the_results": {"notes": ["In the calculated order, spins are opposed in 2/3 of the Fe–Fe pairs at 5.73 Å and in none at 8.11 Å. The real crystal's pattern can be another.", "It isn't an altermagnet, since a translation takes one spin's atoms to the other's, which makes the two spins' bands the same at every k-point. None of the orders that were searched is one.", "The remaining notes are on the crystal's structure and ground state.", "The crystal lies 32 meV per atom above another structure of this formula, one from Alexandria in space group P2_1/c.", "In its magnetic order, a distortion strains the crystal by up to 0.2%, which is averaged out in the structure that is given."]}}